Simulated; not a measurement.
{"formula": "LiRh3Sn5", "space_group": "Pbcm", "property": "relaxed structure and formation energy", "method": {"name": "r²SCAN", "program": "dft", "known_error": "On alloys and other crystals with few anions or none in our tests, it missed measured formation enthalpies by 0.05 eV per atom and volumes by 1.5% on average. Its competing phases and elements may have used any of our builds. Put on one zero, their energies agreed within 0.13 meV per atom in nine of ten, but about one magnetic run in fifty ended in another state."}, "notes": ["A learned potential took the relaxation's first steps, and DFT finished it. No distortion of lower symmetry was looked for, except any that an order of spins or orbitals brings, so the crystal may be unstable against one.", "The values with spin–orbit coupling rest on a further run, with no atom moved. All the others leave it out.", "The hull is built from a list of measured and predicted phases of these elements, in the same method. Most of those were relaxed by a learned potential and then loosely by DFT, which in a few left the potential's cell as it was.", "In our tests the cohesive energies of 22 transition metals missed by 0.4 eV per atom on average, and a compound carries its elements' errors in proportion.", "The states at the Fermi level are averaged over about 0.1 eV.", "A label such as Rh1 counts that element's sites, in the structure's order.", "The formation energy is relative to bcc Li, fcc Rh and grey Sn.", "Our list of phases has no other structure of this formula, so none was compared.", "r²SCAN puts grey tin, the reference for Sn, about 0.1 eV per atom too far below white tin, the metal (against the real difference in Mehl et al., arXiv:2010.07168). So a metal's formation energy can be about 0.1 eV too high for each Sn atom, as our fit to measured intermetallics also finds, with a wide scatter. That changes its energy above the hull only where elemental Sn is a competing phase."], "values": {"formation_energy_eV_per_atom": -0.471, "energy_above_hull_meV_per_atom": 0, "cohesive_energy_eV_per_atom": 4.27, "band_gap_eV": 0.0, "states_at_fermi_level_per_eV_per_atom": 0.28, "unenhanced_sommerfeld_coefficient_mJ_per_K2_per_mol_of_atoms": 0.66, "density_g_per_cm3": 8.83, "volume_Å3_per_atom": 19.01, "magnetic_order": "none", "formation_energy_with_spin_orbit_eV_per_atom": -0.466, "band_gap_with_spin_orbit_eV": 0.0, "states_at_fermi_level_with_spin_orbit_per_eV_per_atom": 0.28, "dimensions_of_bonding": 3, "is_polar": false, "nearest_neighbours_Å": {"Li–Rh": 2.63, "Rh–Sn": 2.64}, "neighbours": {"Li": "4 Rh (2 at 2.63, 1 at 2.84 and 1 at 2.86 Å) and 8 Sn at 2.83 to 3.37 Å [1 more Sn at 3.56 Å]", "Rh1": "6 Sn at 2.64 to 2.79 Å, 2 Li at 2.84 and 2.86 Å and 2 Rh at 2.98 Å", "Rh2": "1 Li at 2.63 Å, 7 Sn at 2.70 to 2.90 Å and 2 Rh at 2.76 and 2.98 Å", "Sn1": "4 Rh (1 at 2.64, 1 at 2.67 and 2 at 2.74 Å), 2 Li at 2.97 and 3.37 Å and 2 Sn at 3.24 Å [1 more Li at 3.56 Å]", "Sn2": "4 Rh (1 at 2.65, 1 at 2.70 and 2 at 2.72 Å), 2 Li at 3.00 and 3.30 Å and 9 Sn at 3.24 to 3.59 Å", "Sn3": "4 Rh (1 at 2.74, 2 at 2.79 and 1 at 2.90 Å), 1 Li at 2.83 Å and 8 Sn (1 at 2.91 and 7 at 3.28 to 3.59 Å)"}, "lowest_mixture_of_other_formulas": [{"formula": "Rh5Sn7", "space_group": "I4mm", "share_of_atoms": 0.444, "formation_energy_eV_per_atom": -0.453, "structure_is_by_analogy": true}, {"formula": "Li2RhSn2", "space_group": "R-3m", "share_of_atoms": 0.278, "formation_energy_eV_per_atom": -0.487, "structure_is_by_analogy": true}, {"formula": "RhSn2", "space_group": "Fm-3m", "share_of_atoms": 0.278, "formation_energy_eV_per_atom": -0.407, "structure_is_by_analogy": true}], "energy_above_that_mixture_meV_per_atom": -21}, "structure": {"cell": {"a": 5.434, "b": 9.791, "c": 12.862}, "sites": [["Li", "4d", 0.0931, 0.1105, 0.25], ["Rh", "4d", 0.4048, 0.6972, 0.25], ["Rh", "8e", 0.1473, 0.5523, 0.0778], ["Sn", "4d", 0.341, 0.4264, 0.25], ["Sn", "8e", 0.1255, 0.6738, 0.6122], ["Sn", "8e", 0.3673, 0.1267, 0.0634]], "relaxed_in": "r²SCAN", "before_relaxation": {"source": "a calculated one from the Materials Project", "space_group": "Pbcm", "cell": {"a": 5.445, "b": 9.789, "c": 12.868}, "sites": [["Li", "4d", 0.0955, 0.1092, 0.25], ["Rh", "4d", 0.4051, 0.6963, 0.25], ["Rh", "8e", 0.147, 0.5521, 0.0779], ["Sn", "4d", 0.3404, 0.4254, 0.25], ["Sn", "8e", 0.1252, 0.6744, 0.6123], ["Sn", "8e", 0.3668, 0.1263, 0.0632]]}}, "notes_on_the_results": {"notes": ["The relaxed crystal is itself among the listed phases, one from the Materials Project, and the Materials Project or the COD lists a sample in its space group.", "No lower state came from starting with parallel spins."]}, "run_times": {"relaxation_and_ground_state": ["The learned potential PET-MAD, first guess at the structure, which DFT may not use (36 atoms): 13 s on 4 vCPUs (Intel Xeon).", "r²SCAN single point, 5 runs (36 atoms): from 16 s to 67 s (both of those: 60 k-points, spin-polarised, light settings) on 16 vCPUs, summing to 2.6 min.", "r²SCAN relaxation (36 atoms, 60 k-points, 6 steps): 58 s on 16 vCPUs (Intel Xeon).", "r²SCAN single point with band energies (36 atoms, 72 k-points, bands at 87 k-points): 79 s on 16 vCPUs (Intel Xeon).", "r²SCAN single point with density of states (36 atoms, 32 k-points, 256-point k-mesh for the density of states): 54 s on 16 vCPUs (Intel Xeon).", "r²SCAN+SOC single point with density of states (36 atoms, 32 k-points, 256-point k-mesh for the density of states): 3.9 min on 16 vCPUs (Intel Xeon).", "Together these used 2.6 vCPU-hours."]}}